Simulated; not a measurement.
{"material": "amorphous C₅₆H₄₄ at 2.476 g/cm³", "nominal_atomic_percent": {"C": 56.0, "H": 44.0}, "how_its_cells_were_made": "Learned potentials (NEPs) cooled 6 melts of about 146 atoms (starting temperature 4000 K) at 8.8 K/ps, at the stated density. Of several coolings of each, the amorphous one of lowest energy was annealed by the learned potential PET-MAD. The amorphous ones were 6 from NEP89. VASP, in r²SCAN+rVV10 without spin, then relaxed each glass's atoms at 0 K. Springs hindered gas molecules from forming while it was hot. The density is an input. So fast a quench leaves far more dangling bonds than a real film has, and the composition may really crystallise or unmix.", "cell": "Number 3 of 6. One cell's values scatter about the glass's.", "atoms_in_the_cell": {"C": 81, "H": 64}, "structure": {"method": "A learned potential's quench, last relaxed in r²SCAN+rVV10 by our DFT code.", "cubic_cell_side_angstrom": 8.861, "positions_angstrom": {"C": [[6.06, 7.78, 7.83], [7.39, 1.6, 4.91], [7.06, 3.69, 6.17], [1.28, 8.82, 8.54], [1.66, 4.57, 2.47], [3.45, 6.71, 7.73], [6.28, 8.61, 3.8], [7.48, 1.64, 2.07], [4.04, 6.58, 5.44], [4.48, 3.37, 1.65], [4.3, 2.93, 3.14], [0.42, 2.66, 4.11], [6.52, 2.55, 4.09], [3.17, 2.36, 7.19], [6.28, 1.62, 6.97], [8.2, 3.61, 8.72], [6.65, 3.92, 0.01], [0.29, 4.03, 2.02], [7.85, 8.12, 0.56], [7.51, 8.36, 2.97], [0.43, 6.38, 5.5], [3.06, 0.69, 1.41], [8.38, 0.76, 2.88], [2.72, 8.67, 0.17], [5.6, 0.64, 6.02], [5.41, 4.75, 4.51], [5.36, 0.7, 2.95], [5.75, 1.41, 0.47], [4.51, 1.4, 5.17], [3.99, 2.59, 5.96], [1.23, 5.62, 3.46], [6.35, 4.34, 7.38], [6.76, 1.14, 8.27], [6.26, 0.85, 1.73], [0.94, 6.48, 6.73], [6.72, 0.27, 5.11], [2.56, 6.55, 1.22], [8.28, 8.5, 7.0], [3.27, 3.61, 5.19], [0.75, 0.42, 2.11], [4.93, 5.59, 0.57], [5.06, 8.45, 6.94], [7.2, 2.86, 2.8], [3.91, 7.59, 6.55], [1.42, 2.3, 0.54], [8.76, 7.56, 4.86], [6.36, 5.22, 0.7], [1.78, 1.44, 1.76], [7.43, 2.27, 6.26], [0.39, 5.17, 4.7], [1.7, 2.07, 6.99], [1.09, 1.43, 8.2], [0.59, 7.69, 7.55], [4.06, 7.14, 4.12], [8.67, 1.36, 4.22], [0.43, 8.5, 0.87], [4.01, 0.03, 2.48], [2.66, 5.1, 1.43], [7.66, 8.09, 5.72], [5.49, 2.92, 0.51], [3.39, 8.36, 3.74], [1.14, 5.2, 7.48], [0.29, 3.24, 0.8], [2.97, 7.25, 0.16], [7.92, 4.62, 4.1], [6.64, 3.93, 4.77], [4.16, 4.84, 1.59], [6.87, 8.31, 1.64], [5.17, 1.92, 3.83], [4.3, 5.49, 8.04], [8.41, 7.35, 3.46], [5.2, 5.68, 5.66], [7.27, 8.62, 8.14], [0.31, 6.54, 2.77], [8.44, 3.53, 3.23], [2.86, 8.53, 6.04], [5.23, 5.1, 7.01], [4.12, 4.09, 4.09], [3.31, 0.5, 4.87], [7.64, 4.84, 6.8], [8.63, 4.71, 7.83]], "H": [[2.16, 3.78, 2.99], [4.85, 0.9, 0.19], [8.39, 5.53, 8.54], [4.4, 6.56, 3.29], [5.58, 2.36, 7.23], [1.98, 2.1, 2.57], [2.03, 7.94, 5.7], [5.77, 7.65, 3.95], [0.18, 7.07, 8.32], [0.44, 3.01, 5.12], [4.35, 8.01, 1.94], [1.27, 8.6, 2.77], [7.49, 5.4, 3.49], [4.85, 6.61, 0.88], [3.63, 1.66, 7.87], [0.11, 6.37, 1.73], [3.59, 2.95, 1.22], [3.65, 1.46, 0.98], [3.11, 5.99, 5.58], [2.49, 0.27, 6.83], [0.93, 4.43, 5.25], [1.43, 2.58, 3.8], [2.42, 4.56, 0.53], [4.54, 5.31, 2.48], [3.34, 2.43, 3.13], [4.81, 3.08, 8.55], [6.13, 7.52, 1.63], [2.32, 7.13, 2.09], [5.69, 5.4, 3.67], [4.84, 3.16, 6.27], [6.63, 5.23, 1.76], [0.04, 1.56, 8.1], [2.33, 8.13, 3.58], [3.54, 4.88, 3.65], [8.7, 0.59, 6.75], [5.54, 7.63, 8.76], [1.18, 3.0, 6.86], [2.33, 3.25, 4.82], [7.55, 5.76, 6.27], [2.49, 1.17, 4.6], [3.2, 3.3, 7.72], [8.36, 2.18, 6.78], [6.6, 3.57, 2.26], [1.61, 5.42, 8.42], [0.86, 7.54, 1.08], [0.74, 8.25, 4.84], [6.95, 5.98, 0.23], [7.01, 7.25, 5.88], [3.32, 0.22, 8.26], [2.59, 6.31, 7.23], [4.57, 0.23, 7.64], [1.5, 1.52, 6.09], [2.11, 6.14, 3.84], [6.07, 6.34, 5.55], [8.56, 4.88, 1.73], [7.89, 7.05, 0.48], [8.01, 1.87, 1.16], [6.37, 6.8, 7.5], [1.76, 4.52, 6.93], [2.32, 2.85, 0.32], [3.58, 4.68, 8.14], [3.04, 4.41, 5.88], [7.56, 1.83, 8.51], [0.47, 0.77, 4.82]]}}, "density": {"method": "It's an input.", "g_per_cm3": 2.48}, "pressure": {"method": "The static pressure at that density, in r²SCAN+rVV10 by our DFT code.", "known_error": "It was within 1.5 GPa of VASP's in 19 films. It depends on the quench, and isn't a prediction of a deposited film's stress.", "caution": "Some of these results are doubtful; see the notes after them.", "gpa": 31.1, "notes_on_the_results": {"caution": ["At this density the quenched network is strongly compressed, so the values below aren't those of a film that is free of stress."]}}, "thermal_conductivity": {"method": "Calculated by the harmonic theory of Allen and Feldman, in r²SCAN+rVV10 without spin, by our plane-wave PAW DFT code. That relaxed the cell's atoms again at its volume, to 0.003 eV/Å, and found its force constants by perturbation theory, at 500 eV and the k-point (¼, ¼, ¼). They were interpolated to 4×4×4 wavevectors. The long-ranged forces of the Born charges are left out in this cell, where the filled and empty levels at that k-point, which may be a defect's, lie within 0.5 eV, and the levels there are smeared by 0.05 eV. A mode's diffusivity sums its couplings to the others by the heat flux, and we gave that sum's delta function a Gaussian's standard deviation of 2.7 meV, which is four spacings of the lower half of the modes. The modes have Bose–Einstein statistics, and the structure is frozen at every temperature. Anharmonicity, the long free paths of sound waves, any electrons' heat and a film's interfaces are left out.", "known_error": "It failed its check, and can read far too low. For 17 films of silicon nitride, silicon and carbon at room temperature, it gave a median 0.7 of the measured value, and 0.4 to 1.0 for eight in ten. It told them apart no better than one constant does. Hydrogenated silicon came out at a third of the measured value, and a bulk diamond-like carbon at under a tenth. Three carbon films read 0.8 to 1.5 at room temperature, and 0.4 to 0.9 at 100 K.", "cautions": ["Some of these results are doubtful; see the notes after them."], "at_300_k_w_per_m_k": 1.49, "along_x_y_and_z_at_300_k_w_per_m_k": [1.23, 1.43, 1.82], "by_temperature_w_per_m_k": {"100 K": 0.391, "150 K": 0.701, "200 K": 0.996, "250 K": 1.26, "300 K": 1.49, "400 K": 1.87, "500 K": 2.14, "600 K": 2.33}, "notes_on_the_results": {"cautions": ["In this cell, halving or doubling the Gaussian changes the value at 300 K by 14%.", "In this cell, halving or doubling the Gaussian changes the value at 100 K by 41%."]}}, "run_times": ["r²SCAN+rVV10 relaxation, perturbation theory and Allen–Feldman sums in our DFT code (145 atoms): 427 s on 16 vCPUs (AMD EPYC)."]}